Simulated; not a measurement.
{"series": "the step H in the O vacancy + H on a nearby anion → the vacancy + H₂, in a cell of charge +2, at the O vacancy of amorphous In₃GaZn₂O₈ in a stack of amorphous Al₂O₃ on amorphous In₃GaZn₂O₈, by its depth at interface 1, amorphous In₃GaZn₂O₈ under amorphous Al₂O₃", "what_changes": "its depth, and with it the local bonds and strain, which differ from site to site", "about": "These values are gathered from the members' own records, and the series may have further members that aren't given here. A pair of members is compared in the methods that have both. The methods disagree on it if two put it in opposite orders, each by more than any stated margin, and it's otherwise too close to tell if one is within that margin. Signs are counted likewise. A percentage is null where the mean size is within the margin. Agreement between methods doesn't show that they're right.", "quantities": [{"quantity": "the barrier from the start, in eV", "methods_and_checks": ["Plane-wave PAW DFT, with waves that fade out about a cutoff of 510 eV and end at 561, the one k-point (¼, ¼, ¼) and 0.01 eV of Gaussian smearing. A learned potential proposed each route, and r²SCAN and HSE06 each relaxed its ends and its elastic band, unless a member's note says otherwise. The other hybrids are single points on HSE06's path, and the other functionals on r²SCAN's. Each member has its own lowest route, so the partner atoms can differ, as well as what the series changes. A route has a start and an end. Each is this route's own local minimum, with the reactants or the products side by side, and their lowest form can lie well under it. Against 10 measured activation energies of H₂'s reaction with dangling bonds and of the H's loss, with zero-point terms, HSE06 was 0.35 eV off on average (16% of their size). That missed our marks, but beat predicting no change between like cases. The others' mean misses were: HISS 0.36 eV (17%), r²SCAN 0.39 eV (18%). At the Si and Ge of a channel, its barriers counted from H₂ in the gas were on average 0.33 eV too low (21%), and its energies to free an H atom 0.48 eV too high (18%). Some of the measured barriers count from H₂ dissolved in the oxide, which could move that first error by 0.1 eV (6%) either way. Those are all in Si, SiGe, SiC or SiO₂, and no other material's, passivant's or step's energy was checked."], "members": [{"member": "at a depth of 0.4 Å (O216, which was bonded to one Al, one Ga and one Zn)", "note": "The two paths differ in whether In31–O218, Zn59–O138, Ga11–H271 and Ga18–O129 change, so some of the functionals' spread may come from that.", "HSE06": 1.14, "HISS": 1.27, "r²SCAN": 1.03}, {"member": "at a depth of 1.3 Å (O117, which was bonded to two In and one Ga)", "note": "The two paths differ in whether Zn47–O240 and In31–O218 change, so some of the functionals' spread may come from that.", "HSE06": 1.19, "HISS": 1.3, "r²SCAN": 1.15}, {"member": "at a depth of 7.9 Å (O75, which was bonded to four In)", "note": "The two functionals' paths differ, so only the values on HSE06's are given here. In HSE06 the program warned that an end may lie above its minimum, which would make the barrier from it too low. The two paths differ in whether In21–O72, In26–O198, In36–O224, Zn58–O256, Ga16–O198, In36–O242, In38–O224, In39–O72 and Zn48–O67 change, so some of the functionals' spread may come from that. HSE06's end relaxed to another structure than r²SCAN's, with an atom over 0.7 Å away, so their reaction energies and the barriers from there can't be compared.", "HSE06": 0.38}]}, {"quantity": "the reverse barrier, in eV", "methods_and_checks": ["Plane-wave PAW DFT, with waves that fade out about a cutoff of 510 eV and end at 561, the one k-point (¼, ¼, ¼) and 0.01 eV of Gaussian smearing. A learned potential proposed each route, and r²SCAN and HSE06 each relaxed its ends and its elastic band, unless a member's note says otherwise. The other hybrids are single points on HSE06's path, and the other functionals on r²SCAN's. Each member has its own lowest route, so the partner atoms can differ, as well as what the series changes. A route has a start and an end. Each is this route's own local minimum, with the reactants or the products side by side, and their lowest form can lie well under it. Against 10 measured activation energies of H₂'s reaction with dangling bonds and of the H's loss, with zero-point terms, HSE06 was 0.35 eV off on average (16% of their size). That missed our marks, but beat predicting no change between like cases. The others' mean misses were: HISS 0.36 eV (17%), r²SCAN 0.39 eV (18%). At the Si and Ge of a channel, its barriers counted from H₂ in the gas were on average 0.33 eV too low (21%), and its energies to free an H atom 0.48 eV too high (18%). Some of the measured barriers count from H₂ dissolved in the oxide, which could move that first error by 0.1 eV (6%) either way. Those are all in Si, SiGe, SiC or SiO₂, and no other material's, passivant's or step's energy was checked."], "members": [{"member": "at a depth of 0.4 Å (O216, which was bonded to one Al, one Ga and one Zn)", "note": "The two paths differ in whether In31–O218, Zn59–O138, Ga11–H271 and Ga18–O129 change, so some of the functionals' spread may come from that.", "HSE06": 0.56, "HISS": 0.6, "r²SCAN": 0.58}, {"member": "at a depth of 1.3 Å (O117, which was bonded to two In and one Ga)", "note": "The two paths differ in whether Zn47–O240 and In31–O218 change, so some of the functionals' spread may come from that.", "HSE06": 0.59, "HISS": 0.53, "r²SCAN": 0.77}, {"member": "at a depth of 7.9 Å (O75, which was bonded to four In)", "note": "The two functionals' paths differ, so only the values on HSE06's are given here. In HSE06 the program warned that an end may lie above its minimum, which would make the barrier from it too low. The two paths differ in whether In21–O72, In26–O198, In36–O224, Zn58–O256, Ga16–O198, In36–O242, In38–O224, In39–O72 and Zn48–O67 change, so some of the functionals' spread may come from that. HSE06's end relaxed to another structure than r²SCAN's, with an atom over 0.7 Å away, so their reaction energies and the barriers from there can't be compared."}]}, {"quantity": "the reaction energy, in eV", "methods_and_checks": ["Plane-wave PAW DFT, with waves that fade out about a cutoff of 510 eV and end at 561, the one k-point (¼, ¼, ¼) and 0.01 eV of Gaussian smearing. A learned potential proposed each route, and r²SCAN and HSE06 each relaxed its ends and its elastic band, unless a member's note says otherwise. The other hybrids are single points on HSE06's path, and the other functionals on r²SCAN's. Each member has its own lowest route, so the partner atoms can differ, as well as what the series changes. A route has a start and an end. Each is this route's own local minimum, with the reactants or the products side by side, and their lowest form can lie well under it. Against 10 measured activation energies of H₂'s reaction with dangling bonds and of the H's loss, with zero-point terms, HSE06 was 0.35 eV off on average (16% of their size). That missed our marks, but beat predicting no change between like cases. The others' mean misses were: HISS 0.36 eV (17%), r²SCAN 0.39 eV (18%). At the Si and Ge of a channel, its barriers counted from H₂ in the gas were on average 0.33 eV too low (21%), and its energies to free an H atom 0.48 eV too high (18%). Some of the measured barriers count from H₂ dissolved in the oxide, which could move that first error by 0.1 eV (6%) either way. Those are all in Si, SiGe, SiC or SiO₂, and no other material's, passivant's or step's energy was checked."], "members": [{"member": "at a depth of 0.4 Å (O216, which was bonded to one Al, one Ga and one Zn)", "note": "The two paths differ in whether In31–O218, Zn59–O138, Ga11–H271 and Ga18–O129 change, so some of the functionals' spread may come from that.", "HSE06": 0.59, "HISS": 0.67, "r²SCAN": 0.45}, {"member": "at a depth of 1.3 Å (O117, which was bonded to two In and one Ga)", "note": "The two paths differ in whether Zn47–O240 and In31–O218 change, so some of the functionals' spread may come from that.", "HSE06": 0.61, "HISS": 0.77, "r²SCAN": 0.38}, {"member": "at a depth of 7.9 Å (O75, which was bonded to four In)", "note": "The two functionals' paths differ, so only the values on HSE06's are given here. In HSE06 the program warned that an end may lie above its minimum, which would make the barrier from it too low. The two paths differ in whether In21–O72, In26–O198, In36–O224, Zn58–O256, Ga16–O198, In36–O242, In38–O224, In39–O72 and Zn48–O67 change, so some of the functionals' spread may come from that. HSE06's end relaxed to another structure than r²SCAN's, with an atom over 0.7 Å away, so their reaction energies and the barriers from there can't be compared."}]}]}